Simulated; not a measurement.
{"formula": "Co5Ir", "space_group": "Amm2", "property": "electric field gradients and quadrupole couplings", "method": {"name": "r²SCAN", "program": "dft", "known_error": "These runs use the DFT code's usual PAW data, as the ground state did."}, "notes": ["The gradients are for atoms at rest. Vzz is the tensor's principal value of largest size. A coupling is the size of eQVzz/h, for the isotope's tabulated quadrupole moment Q (Stone, IAEA, INDC(NDS)-0833, 2021). A site's number counts its element's sites in the structure's order.", "Spin–orbit coupling is left out, which can move the gradients at and beside Ir. In our tests it moved some heavy elements' by next to nothing, and Bi's in Bi₂Se₃ by over half.", "The gradients are those of the magnetic state, whose order, uneven filling of the orbitals or slight distortion can give a site a gradient or an asymmetry that the structure's symmetry forbids. Where it makes a site's atoms differ, the largest is given. An NQR line leaves out the hyperfine field of that order, which would split it.", "The remaining notes are on the crystal's structure and ground state.", "r²SCAN can give a metal moments that are too large, or that the real one lacks, and can choose the wrong order."], "caution": "Some of these results are doubtful; see the notes after them.", "values": {"sites": {"Co1": {"Vzz_1e21_V_per_m2": -0.88, "asymmetry": 0.86, "isotope": "59Co", "quadrupole_coupling_size_MHz": 8.95, "highest_NQR_line_MHz": 1.77}, "Co2": {"Vzz_1e21_V_per_m2": -2.57, "asymmetry": 0.01, "isotope": "59Co", "quadrupole_coupling_size_MHz": 26.1, "highest_NQR_line_MHz": 5.59}, "Co3": {"Vzz_1e21_V_per_m2": 0.48, "asymmetry": 0.1, "isotope": "59Co", "quadrupole_coupling_size_MHz": 4.83, "highest_NQR_line_MHz": 1.03}, "Co4": {"Vzz_1e21_V_per_m2": 1.53, "asymmetry": 0.56, "isotope": "59Co", "quadrupole_coupling_size_MHz": 15.6, "highest_NQR_line_MHz": 3.23}, "Co5": {"Vzz_1e21_V_per_m2": -1.03, "asymmetry": 0.96, "isotope": "59Co", "quadrupole_coupling_size_MHz": 10.4, "highest_NQR_line_MHz": 2.01}, "Ir": {"Vzz_1e21_V_per_m2": 5.61, "asymmetry": 0.66, "Vzz_axis": "along c", "isotope": "191Ir", "quadrupole_coupling_size_MHz": 111, "highest_NQR_line_MHz": 59.2}}}, "structure": {"cell": {"a": 4.085, "b": 2.585, "c": 12.999}, "sites": [["Co", "2a", 0, 0, 0], ["Co", "2a", 0, 0, 0.3243], ["Co", "2a", 0, 0, 0.6624], ["Co", "2b", 0.5, 0, 0.2073], ["Co", "2b", 0.5, 0, 0.5503], ["Ir", "2b", 0.5, 0, 0.8796]], "relaxed_in": "r²SCAN", "starting_structure": "a calculated one from the Alexandria database"}, "ground_state": {"method": "r²SCAN", "program": "dft", "energy_above_hull_meV_per_atom": null, "magnetic_order": "ferromagnetic"}, "notes_on_the_results": {"notes": ["At Ir, a coarser mesh of k-points changes the gradient by 5%.", "By Löwdin's projections in the DFT code, Ir's d orbitals hold 8.08 electrons, and dxy + dx²−y² − (dxz + dyz)/2 − dz² is −0.06, with z along the axis of Vzz. These counts move charge from anions to cations, so they compare only between sites with like neighbours, and to about 0.03 electron. A positive imbalance makes Vzz more positive, but uneven p orbitals, which aren't counted, often outweigh it.", "The gradient at Ir is less sure than the known error says.", "At Co1, Co2, Co3, Co4 and Co5, a coarser mesh of k-points may change the gradient by up to a quarter, or by 0.04 × 10²¹ V/m² where it is small.", "Where the asymmetry is near 1, Vzz's sign and axis say little.", "The remaining notes are on the crystal's structure and ground state.", "We don't give the energy above the hull, which is in doubt."]}, "run_times": {"this_property": ["r²SCAN single point with electric field gradients (6 atoms, 6,000 k-points, spin-polarised): 2.6 min on 16 vCPUs (Intel Xeon).", "r²SCAN single point with electric field gradients on a coarser k-mesh as a check (6 atoms, 2,880 k-points, spin-polarised): 3.4 min on 4 vCPUs (Intel Xeon).", "r²SCAN single point (6 atoms, 1,260 k-points, spin-polarised): 2.7 min on 4 vCPUs (AMD EPYC).", "Together these used 66 vCPU-minutes."]}}